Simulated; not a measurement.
{"material": "amorphous As₁₉Ge₁₁Se₇₀", "family": "infrared chalcogenide glasses", "design": {"base": "Se", "second": "As", "second_percent": 19, "third": "Ge", "third_percent": 11, "fourth": null, "fourth_percent": 0}, "nominal_atomic_percent": {"As": 19.0, "Ge": 11.0, "Se": 70.0}, "method": "A learned potential (a NEP) cooled 6 melts of about 100 atoms (starting temperature 1200 K) at 0.7 K/ps, under 0.3 GPa, and another, PET-MAD, annealed them. r²SCAN+rVV10 then relaxed each glass's atoms and volume at 0 K. The melts were cooled under a load, which was chosen to bring six trial glasses near their measured densities. So fast a quench leaves more disorder than a real glass has, and the composition may really crystallise or unmix. VASP then calculated the cells in r²SCAN+rVV10 at one k-point, without spin. A cell counts as relaxed if no force is over 0.15 eV/Å. A learned potential proposes how the ions follow a strain or a field, and directions in which it slides are pinned. That can leave one cell's modulus a fifth too high. The moduli are Voigt's averages, an upper bound. Neighbours are counted within 0.4 Å of the sum of their covalent radii but not across four-membered rings, and their means are over the atoms. The mean bond length averages each kind of bond's median. The formation energy is from the elements' crystals and molecules, whose runs had their own cutoff and k-meshes, with no correction. The electrons' responses are plain r²SCAN's. The spectrum is of independent electrons on a finer mesh, with the empty bands raised by HSE06's shift. Tauc's line is fitted where α is 100,000 to 400,000 per cm. The index is at 1550 nm, from that spectrum alone. The index leaves out the defects' absorption, below the Tauc gap or under 0.25 eV in r²SCAN. A nearly gapless cell's index can be a fifth from the others'.", "check_against_measurements": {"summary": "Against measurements on chalcogenide films and glasses, this method's mean error, and its root-mean-square error in a change, were: density 3% low and 4% (32 cases, and 1 with no value); Young's modulus 14% low and 20% (32 cases); index 7% high and 11% (18 cases); dielectric constant κ 4% high and 24% (8 cases, and 2 with no value); Tauc gap 22% low and 29% (27 cases). Over amorphous materials of all sorts, they were 1% high and 2% for 50 bond lengths, and 1% high and 13% for 53 coordination numbers. Between like materials the Tauc gap did no better than predicting no change. There were too few cases to judge dielectric constant κ. No formation energy or thermal conductivity was compared.", "properties": {"density": {"bar": "met", "least_change_taken_as_resolved": "10%"}, "Young's modulus": {"bar": "missed, with an error in a change of 20%, against a bar of 13% and 44% for predicting no change", "least_change_taken_as_resolved": "22%"}, "refractive index": {"bar": "missed, with an error in a change of 11%, against a bar of 3.5% and 22% for predicting no change", "least_change_taken_as_resolved": "13%"}, "mean bond length": {"bar": "missed, with an error in a change of 2.7% among films, against a bar of 2% and 22% for predicting no change", "least_change_taken_as_resolved": "4%"}, "mean coordination number": {"bar": "missed, with an error in a change of 13% (15% among films), against a bar of 10% and 69% for predicting no change", "least_change_taken_as_resolved": "17%"}}, "failed": {"Tauc gap, between like materials": "an error in a change of 29%, against a bar of 9% and 24% for predicting no change"}}, "remarks": ["Tauc's line is fitted to the cells' mean r²SCAN spectrum of independent electrons, raised by that much, where α is 100,000 to 400,000 cm⁻¹."], "density_g_per_cm3": {"mean": 4.26, "standard_error": 0.022, "cells": 6}, "youngs_modulus_gpa": {"mean": 13.316, "standard_error": 0.207, "cells": 6}, "refractive_index": {"mean": 2.605, "standard_error": 0.019, "cells": 4}, "static_dielectric_constant": {"mean": 9.434, "standard_error": 0.863, "cells": 4}, "tauc_gap_ev": {"mean": 1.711, "standard_error": 0.047, "cells": 4}, "mean_coordination": {"mean": 2.41, "standard_error": 0.001, "cells": 6}, "mean_bond_length_angstrom": {"mean": 2.398, "standard_error": 0.001, "cells": 6}, "formation_energy_ev_per_atom": {"mean": -0.075, "standard_error": 0.003, "cells": 6}, "reuss_lower_bound_on_youngs_modulus_gpa": 11.116, "neighbours": {"As": {"As": {"number": 0.035, "median_distance_angstrom": 2.487}, "Se": {"number": 2.974, "median_distance_angstrom": 2.427}}, "Ge": {"Se": {"number": 4.015, "median_distance_angstrom": 2.38}}, "Se": {"As": {"number": 0.807, "median_distance_angstrom": 2.427}, "Ge": {"number": 0.631, "median_distance_angstrom": 2.38}, "Se": {"number": 0.557, "median_distance_angstrom": 2.355}}}, "spectrum": {"note": "Near and below the gap it includes the defect states that so fast a quench leaves.", "photon_energy_ev": [0.7, 1.2, 1.7, 2.2, 2.7, 3.2, 3.7, 4.2, 4.7], "epsilon_2": [0.175, 0.261, 0.147, 1.36, 3.896, 6.1, 7.353, 7.909, 8.01]}, "notes_on_the_results": {"remarks": ["HSE06's highest filled and lowest empty levels at Γ, which may be a defect's, lie 2.10, 1.83, 1.93, 0.54 eV apart in the cells. It puts the six levels on each side of the gap 0.58 eV further apart, on average, than r²SCAN does.", "The cells' own indices are 2.561, 2.590, 2.619, 2.647, and those cells' mean density is 4.267 g/cm³."]}, "run_times": ["melt and quench on a learned NEP in LAMMPS, and an anneal on PET-MAD-S 1.6, 6 runs (97 to 103 atoms): 721 to 846 s each on 4 vCPUs (Intel Xeon).", "r²SCAN+rVV10 relaxation in VASP, 6 runs (97 to 103 atoms): 329 to 1,596 s each on 16 vCPUs (AMD EPYC, Intel Xeon).", "r²SCAN response to a field in VASP, 4 runs (97 to 103 atoms): 1,169 to 3,361 s each on 16 vCPUs (AMD EPYC, Intel Xeon).", "r²SCAN+rVV10 force constants in VASP, 4 runs (97 to 103 atoms): 451 to 747 s each on 16 vCPUs (AMD EPYC, Intel Xeon).", "r²SCAN+rVV10 elastic constants in VASP, 6 runs (97 to 103 atoms): 667 to 1,955 s each on 16 vCPUs (AMD EPYC, Intel Xeon).", "HSE06 levels in VASP, 4 runs (97 to 103 atoms): 181 to 283 s each on 16 vCPUs (AMD EPYC, Intel Xeon).", "r²SCAN optical spectrum in VASP, 4 runs (97 to 103 atoms): 365 to 752 s each on 16 vCPUs (AMD EPYC, Intel Xeon)."]}